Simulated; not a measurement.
{"formula": "Ba2Pt3Zn6", "space_group": "P-62m", "property": "electric field gradients and quadrupole couplings", "method": {"name": "r²SCAN", "program": "dft", "known_error": "These runs use's own PAW data, which differ from the ground state's."}, "notes": ["The gradients are for atoms at rest. Vzz is the tensor's principal value of largest size. A coupling is the size of eQVzz/h, for the isotope's tabulated quadrupole moment Q (Stone, IAEA, INDC(NDS)-0833, 2021). A site's number counts its element's sites in the structure's order.", "Spin–orbit coupling is left out, which can move the gradients at and beside Pt. In our tests it moved some heavy elements' by next to nothing, and Bi's in Bi₂Se₃ by over half.", "We haven't compared a gradient at Pt with measurement, so the known error doesn't cover it."], "caution": "Some of these results are doubtful; see the notes after them.", "values": {"sites": {"Ba": {"Vzz_1e21_V_per_m2": -1.88, "asymmetry": 0.0, "isotope": "137Ba", "quadrupole_coupling_size_MHz": 10.7, "highest_NQR_line_MHz": 5.37}, "Pt": {"Vzz_1e21_V_per_m2": -20.2, "asymmetry": 0.26, "Vzz_axis": "at right angles to c (towards a neighbouring Zn)"}, "Zn1": {"Vzz_1e21_V_per_m2": 5.41, "asymmetry": 0.44, "isotope": "67Zn", "quadrupole_coupling_size_MHz": 16.0, "highest_NQR_line_MHz": 4.62}, "Zn2": {"Vzz_1e21_V_per_m2": 6.25, "asymmetry": 0.48, "isotope": "67Zn", "quadrupole_coupling_size_MHz": 18.4, "highest_NQR_line_MHz": 5.31}}}, "structure": {"cell": {"a": 7.89, "c": 4.278}, "sites": [["Ba", "2c", "1/3", "2/3", 0], ["Pt", "3g", 0.3661, 0, 0.5], ["Zn", "3f", 0.1854, 0, 0], ["Zn", "3g", 0.7124, 0, 0.5]], "relaxed_in": "r²SCAN", "starting_structure": "a calculated one from the Alexandria database"}, "ground_state": {"method": "r²SCAN", "program": "dft", "energy_above_hull_meV_per_atom": 89, "magnetic_order": "none"}, "notes_on_the_results": {"notes": ["By Löwdin's projections in the DFT code, Pt's d orbitals hold 9.35 electrons, and dxy + dx²−y² − (dxz + dyz)/2 − dz² is −0.01, with z along the axis of Vzz. These counts move charge from anions to cations, so they compare only between sites with like neighbours, and to about 0.03 electron. A positive imbalance makes Vzz more positive, but uneven p orbitals, which aren't counted, often outweigh it.", "The gradient at Pt is what is left of large parts that cancel.", "At Ba, Zn1 and Zn2, a coarser mesh of k-points may change the gradient by up to a quarter, or by 0.04 × 10²¹ V/m² where it is small."]}, "run_times": {"this_property": ["r²SCAN single point with electric field gradients (11 atoms, 960 k-points): 46 s on 4 vCPUs (Intel Xeon).", "r²SCAN single point with electric field gradients on a coarser k-mesh as a check (11 atoms, 588 k-points): 38 s on 4 vCPUs (Intel Xeon).", "r²SCAN single point (11 atoms, 588 k-points): 64 s on 4 vCPUs (AMD EPYC).", "Together these used 9.9 vCPU-minutes."]}}